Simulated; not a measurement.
{"pair": "Na–Ti", "atomic_numbers": [11, 22], "series": ["Short-range repulsion between Na and another atom", "Short-range repulsion between Ti and another atom"], "about": "The energy of two neutral atoms as they're pushed together, over that of the separate atoms in the same method. It sets how an ion scatters and slows in plasma etching, sputtering and implantation. Each value is that of the lowest electronic state found with the nuclei at rest. A real collision can be too fast to stay in that state, and can eject electrons, and in a solid the neighbours change the last few eV.", "method": "All-electron calculations in PySCF, spin-unrestricted, with scalar relativity (spin-free X2C), Gaussian nuclei, density fitting and no spin–orbit coupling. The basis is Dyall's uncontracted all-electron triple-zeta one, to which we added even-tempered diffuse functions, and d and f functions in its gaps. It has no counterpoise correction. Of the functionals, r²SCAN is the main one, and only ωB97M-V has a term for dispersion.", "search": "At each distance r²SCAN searched the spins and the numbers of filled σ, π, δ and φ orbitals, in the like double-zeta basis, with real orbitals and the symmetry C2v. It moved one electron at a time, tried the neighbouring distances' configurations and orbitals, and tried opposite spins on the two atoms. The other methods ranked up to twelve of its configurations within 2 eV of its lowest, in that basis. Its own lowest few and each of theirs were then run in the triple-zeta basis, where each method gives its lowest. They all start from r²SCAN's orbitals, so they can miss a state that it puts higher or lacks, as where Hartree–Fock would part the two spins further, or slide into another of the same symmetry. No solution's stability was tested, so one may be a saddle point, and too high. For each free atom, up to eight within 2 eV were run in every method. A d-block atom was also run from every high-spin filling of its s and d orbitals, and of their hybrids. Under about 100 eV, Hartree–Fock then made a like search of its own for the pair, and gives the lower of its two results. MP2 and CCSD(T) weren't run on that search's states.", "correlated_methods": "CCSD(T) is unrestricted MP2 in the triple-zeta basis, plus the difference between CCSD(T) and MP2 in the double-zeta one, without its highest empty orbitals. For the pair it's the lowest over the configurations that are lowest in r²SCAN, ωB97M-V or MP2. A run with an amplitude over 0.6 has broken down, and isn't counted, for the pair or for an atom. CCSD(T) also needs the same Hartree–Fock determinant in both bases. So under 100 eV it isn't given where a jump in the difference between their MP2 correlation energies suggests otherwise, as at about 0.2% of points. MP2 and CCSD(T) correlate all 33 electrons.", "formulas": "ZBL, Kr–C and Molière aren't calculations of this pair. They're the general screened Coulomb formulas that simulators of sputtering and implantation use, with the last two on Firsov's screening length, as in SDTrimSP's manual (Mutzke et al., report IPP 2019-02).", "numerical_checks": "A sample of 89 pairs was searched again, about twice as widely. Atoms with open d shells are the hardest to search, and there is one such atom in 39 of those pairs, and two in 14. Of the sample's 1845 distances, the second search was over 0.05 eV lower at 5 (at worst by 0.08 eV, for Mg–La at 2.2 Å, or 4% of its energy of 2.11 eV), and the first at 4 (at worst by 0.12 eV, for Br–Zr at 2 Å, or 7.1% of its energy of -1.67 eV). At 24 test geometries of 12 pairs, a much finer grid, exact integrals on the same density, and dropping fewer nearly dependent functions each moved r²SCAN's repulsion by at most 0.004 eV, and at most 0.7%.", "lab_check": "This sort of pair hasn't been checked against measurements, which we have only for pairs of noble gases. Pairs of noble gases missed our check against 26 curves of 14 pairs, which were fitted to the scattering of fast beams between 1954 and 1974, and mostly come from one review (Leonas, Sov. Phys. Usp. 15, 266 (1973)). At the middles of those curves, from 0.4 to 78 eV, r²SCAN's closest approach is off by a mean 5.4% (the mark was 5%, the signed mean is +3.7% and the worst 13%), CCSD(T)'s by 5.4% and the ZBL formula's by 9.7%. In its changes between pairs, of a mean 0.61 Å, r²SCAN is off by 21% (the mark was a third), with the right sign in 219 of the 222 over 0.1 Å.", "doubts": ["CCSD(T) puts the free Ti atom's configuration that is lowest in r²SCAN 0.9 eV over another. So the two methods' curves end in unlike atoms, and r²SCAN's last few eV are less sure, as are the formulas' errors against them.", "Some of these results are doubtful; see the notes after them."], "free_atoms_in_r²SCAN": {"Na": {"spin": 1, "highest_filled_level_eV": -3.11}, "Ti": {"spin": 4, "highest_filled_level_eV": -2.77, "spin_in_other_methods": {"PBE0": 2, "ωB97M-V": 2, "Hartree–Fock": 2, "MP2": 2, "CCSD(T)": 2}}}, "energies_eV": [{"distance_Å": 0.125, "r²SCAN": 11898.8, "LDA": 11884.4, "PBE0": 11897.7, "ωB97M-V": 11901.9, "Hartree–Fock": 11909.3, "MP2": 11901.0, "CCSD(T)": 11902.6, "ZBL": 11558.1, "Kr–C": 11853.1, "Molière": 11344.2}, {"distance_Å": 0.15, "r²SCAN": 8655.1, "LDA": 8641.4, "PBE0": 8653.9, "ωB97M-V": 8658.0, "Hartree–Fock": 8664.4, "MP2": 8657.1, "CCSD(T)": 8658.4, "ZBL": 8399.6, "Kr–C": 8641.0, "Molière": 8282.5}, {"distance_Å": 0.2, "r²SCAN": 4963.2, "LDA": 4951.0, "PBE0": 4961.8, "ωB97M-V": 4964.9, "Hartree–Fock": 4971.0, "MP2": 4963.4, "CCSD(T)": 4964.7, "ZBL": 4873.5, "Kr–C": 5070.8, "Molière": 4885.9}, {"distance_Å": 0.25, "r²SCAN": 3102.5, "LDA": 3091.7, "PBE0": 3101.1, "ωB97M-V": 3103.8, "Hartree–Fock": 3108.6, "MP2": 3102.0, "CCSD(T)": 3103.2, "ZBL": 3068.4, "Kr–C": 3242.8, "Molière": 3161.6}, {"distance_Å": 0.3, "r²SCAN": 2089.5, "LDA": 2079.7, "PBE0": 2088.1, "ωB97M-V": 2090.5, "Hartree–Fock": 2095.2, "MP2": 2089.1, "CCSD(T)": 2090.2, "ZBL": 2040.4, "Kr–C": 2192.5, "Molière": 2179.5}, {"distance_Å": 0.35, "r²SCAN": 1489.4, "LDA": 1480.7, "PBE0": 1488.2, "ωB97M-V": 1490.3, "Hartree–Fock": 1495.4, "MP2": 1489.3, "CCSD(T)": 1490.4, "ZBL": 1412.5, "Kr–C": 1541.6, "Molière": 1572.5}, {"distance_Å": 0.4, "r²SCAN": 1071.7, "LDA": 1064.1, "PBE0": 1070.7, "ωB97M-V": 1072.4, "Hartree–Fock": 1078.0, "MP2": 1071.6, "CCSD(T)": 1072.5, "ZBL": 1008.9, "Kr–C": 1116.0, "Molière": 1173.2}, {"distance_Å": 0.45, "r²SCAN": 765.4, "LDA": 758.9, "PBE0": 764.5, "ωB97M-V": 766.0, "Hartree–Fock": 770.7, "MP2": 764.4, "CCSD(T)": 765.8, "ZBL": 739.2, "Kr–C": 826.7, "Molière": 897.6}, {"distance_Å": 0.5, "r²SCAN": 555.3, "LDA": 549.6, "PBE0": 554.5, "ωB97M-V": 555.8, "Hartree–Fock": 560.1, "MP2": 554.2, "CCSD(T)": 555.6, "ZBL": 553.0, "Kr–C": 624.1, "Molière": 700.0}, {"distance_Å": 0.6, "r²SCAN": 311.8, "LDA": 307.1, "PBE0": 311.3, "ωB97M-V": 312.2, "Hartree–Fock": 315.7, "MP2": 311.0, "CCSD(T)": 312.0, "ZBL": 325.5, "Kr–C": 372.1, "Molière": 443.6}, {"distance_Å": 0.7, "r²SCAN": 190.8, "LDA": 187.0, "PBE0": 190.3, "ωB97M-V": 190.9, "Hartree–Fock": 194.4, "MP2": 190.6, "CCSD(T)": 190.9, "ZBL": 201.6, "Kr–C": 232.7, "Molière": 291.8}, {"distance_Å": 0.8, "r²SCAN": 125.8, "LDA": 122.4, "PBE0": 125.3, "ωB97M-V": 125.8, "Hartree–Fock": 129.2, "MP2": 125.9, "CCSD(T)": 126.0, "ZBL": 129.7, "Kr–C": 151.0, "Molière": 196.9}, {"distance_Å": 0.9, "r²SCAN": 86.4, "LDA": 83.28, "PBE0": 86.01, "ωB97M-V": 86.41, "Hartree–Fock": 89.79, "MP2": 86.67, "CCSD(T)": 86.77, "ZBL": 86.01, "Kr–C": 100.9, "Molière": 135.2}, {"distance_Å": 1.0, "r²SCAN": 59.05, "LDA": 56.37, "PBE0": 58.84, "ωB97M-V": 59.26, "Hartree–Fock": 62.62, "MP2": 59.63, "CCSD(T)": 59.76, "ZBL": 58.37, "Kr–C": 69.07, "Molière": 94.08}, {"distance_Å": 1.1, "r²SCAN": 39.5, "LDA": 37.17, "PBE0": 39.32, "ωB97M-V": 39.75, "Hartree–Fock": 42.7, "MP2": 40.01, "CCSD(T)": 40.1, "ZBL": 40.39, "Kr–C": 48.16, "Molière": 66.17}, {"distance_Å": 1.2, "r²SCAN": 26.25, "LDA": 24.25, "PBE0": 26.1, "ωB97M-V": 26.48, "Hartree–Fock": 28.91, "MP2": 26.68, "CCSD(T)": 26.72, "ZBL": 28.43, "Kr–C": 34.09, "Molière": 46.93}, {"distance_Å": 1.3, "r²SCAN": 17.19, "LDA": 15.71, "PBE0": 17.18, "ωB97M-V": 17.54, "Hartree–Fock": 19.48, "MP2": 17.73, "CCSD(T)": 17.73, "ZBL": 20.3, "Kr–C": 24.43, "Molière": 33.53}, {"distance_Å": 1.4, "r²SCAN": 11.32, "LDA": 10.06, "PBE0": 11.35, "ωB97M-V": 11.65, "Hartree–Fock": 13.39, "MP2": 11.88, "CCSD(T)": 11.82, "ZBL": 14.69, "Kr–C": 17.68, "Molière": 24.09}, {"distance_Å": 1.5, "r²SCAN": 7.554, "LDA": 6.472, "PBE0": 7.611, "ωB97M-V": 7.867, "Hartree–Fock": 9.486, "MP2": 8.137, "CCSD(T)": 8.033, "ZBL": 10.77, "Kr–C": 12.9, "Molière": 17.4}, {"distance_Å": 1.6, "r²SCAN": 5.128, "LDA": 4.185, "PBE0": 5.197, "ωB97M-V": 5.42, "Hartree–Fock": 6.955, "MP2": 5.735, "CCSD(T)": 5.591, "ZBL": 7.977, "Kr–C": 9.478, "Molière": 12.63}, {"distance_Å": 1.8, "r²SCAN": 2.444, "LDA": 1.694, "PBE0": 2.516, "ωB97M-V": 2.705, "Hartree–Fock": 4.153, "MP2": 3.093, "CCSD(T)": 2.895, "ZBL": 4.518, "Kr–C": 5.196, "Molière": 6.722}, {"distance_Å": 2.0, "r²SCAN": 1.103, "LDA": 0.446, "PBE0": 1.159, "ωB97M-V": 1.343, "Hartree–Fock": 2.77, "MP2": 1.783, "CCSD(T)": 1.557, "ZBL": 2.654, "Kr–C": 2.895, "Molière": 3.624}, {"distance_Å": 2.2, "r²SCAN": 0.332, "LDA": -0.286, "PBE0": 0.37, "ωB97M-V": 0.561, "Hartree–Fock": 1.974, "MP2": 1.033, "CCSD(T)": 0.794, "ZBL": 1.608, "Kr–C": 1.633, "Molière": 1.973}, {"distance_Å": 2.4, "r²SCAN": -0.133, "LDA": -0.714, "PBE0": -0.108, "ωB97M-V": 0.097, "Hartree–Fock": 1.422, "MP2": 0.584, "CCSD(T)": 0.346, "ZBL": 1.001, "Kr–C": 0.93, "Molière": 1.083}, {"distance_Å": 2.6, "r²SCAN": -0.404, "LDA": -0.936, "PBE0": -0.382, "ωB97M-V": -0.155, "Hartree–Fock": 0.834, "MP2": 0.329, "CCSD(T)": 0.11, "ZBL": 0.636, "Kr–C": 0.533, "Molière": 0.599}], "closest_approach": {"about": "The turning point of a head-on collision with that energy in the centre-of-mass frame, by interpolating each method's energies.", "values": [{"energy_eV": 1, "distance_Å": {"r²SCAN": 2.021, "LDA": 1.896, "PBE0": 2.033, "ωB97M-V": 2.075, "Hartree–Fock": 2.54, "MP2": 2.212, "CCSD(T)": 2.135, "ZBL": 2.4, "Kr–C": 2.374, "Molière": 2.427}, "formulas'_errors_in_%_of_r²SCAN's_distance": {"ZBL": 18.8, "Kr–C": 17.4, "Molière": 20.1}, "of_the_methods_but_Hartree–Fock": {"spread_in_%_of_r²SCAN's_distance": 15.6, "against_ZBL": "all stop the atoms closer together"}}, {"energy_eV": 3, "distance_Å": {"r²SCAN": 1.745, "LDA": 1.677, "PBE0": 1.752, "ωB97M-V": 1.77, "Hartree–Fock": 1.957, "MP2": 1.811, "CCSD(T)": 1.789, "ZBL": 1.953, "Kr–C": 1.988, "Molière": 2.062}, "formulas'_errors_in_%_of_r²SCAN's_distance": {"ZBL": 11.9, "Kr–C": 13.9, "Molière": 18.2}, "of_the_methods_but_Hartree–Fock": {"spread_in_%_of_r²SCAN's_distance": 7.7, "against_ZBL": "all stop the atoms closer together"}}, {"energy_eV": 10, "distance_Å": {"r²SCAN": 1.43, "LDA": 1.401, "PBE0": 1.431, "ωB97M-V": 1.438, "Hartree–Fock": 1.484, "MP2": 1.445, "CCSD(T)": 1.443, "ZBL": 1.524, "Kr–C": 1.582, "Molière": 1.673}, "formulas'_errors_in_%_of_r²SCAN's_distance": {"ZBL": 6.6, "Kr–C": 10.6, "Molière": 17.0}, "of_the_methods_but_Hartree–Fock": {"spread_in_%_of_r²SCAN's_distance": 3.0, "against_ZBL": "all stop the atoms closer together"}}, {"energy_eV": 30, "distance_Å": {"r²SCAN": 1.168, "LDA": 1.15, "PBE0": 1.166, "ωB97M-V": 1.169, "Hartree–Fock": 1.191, "MP2": 1.171, "CCSD(T)": 1.172, "ZBL": 1.184, "Kr–C": 1.238, "Molière": 1.333}, "formulas'_errors_in_%_of_r²SCAN's_distance": {"ZBL": 1.4, "Kr–C": 6.0, "Molière": 14.2}, "of_the_methods_but_Hartree–Fock": {"spread_in_%_of_r²SCAN's_distance": 1.8, "against_ZBL": "all stop the atoms closer together"}}, {"energy_eV": 100, "distance_Å": {"r²SCAN": 0.861, "LDA": 0.852, "PBE0": 0.86, "ωB97M-V": 0.861, "Hartree–Fock": 0.87, "MP2": 0.861, "CCSD(T)": 0.861, "ZBL": 0.863, "Kr–C": 0.902, "Molière": 0.983}, "formulas'_errors_in_%_of_r²SCAN's_distance": {"ZBL": 0.2, "Kr–C": 4.8, "Molière": 14.2}, "of_the_methods_but_Hartree–Fock": {"spread_in_%_of_r²SCAN's_distance": 1.1, "against_ZBL": "all stop the atoms closer together"}}, {"energy_eV": 300, "distance_Å": {"r²SCAN": 0.607, "LDA": 0.604, "PBE0": 0.607, "ωB97M-V": 0.608, "Hartree–Fock": 0.61, "MP2": 0.607, "CCSD(T)": 0.607, "ZBL": 0.616, "Kr–C": 0.645, "Molière": 0.693}, "formulas'_errors_in_%_of_r²SCAN's_distance": {"ZBL": 1.5, "Kr–C": 6.2, "Molière": 14.1}, "of_the_methods_but_Hartree–Fock": {"spread_in_%_of_r²SCAN's_distance": 0.5, "against_ZBL": "all stop the atoms closer together"}}, {"energy_eV": 1000, "distance_Å": {"r²SCAN": 0.4103, "LDA": 0.4092, "PBE0": 0.4102, "ωB97M-V": 0.4104, "Hartree–Fock": 0.4112, "MP2": 0.4103, "CCSD(T)": 0.4104, "ZBL": 0.4014, "Kr–C": 0.4179, "Molière": 0.4293}, "formulas'_errors_in_%_of_r²SCAN's_distance": {"ZBL": -2.2, "Kr–C": 1.8, "Molière": 4.6}, "of_the_methods_but_Hartree–Fock": {"spread_in_%_of_r²SCAN's_distance": 0.3, "against_ZBL": "all stop the atoms farther apart"}}, {"energy_eV": 3000, "distance_Å": {"r²SCAN": 0.254, "LDA": 0.2535, "PBE0": 0.2539, "ωB97M-V": 0.254, "Hartree–Fock": 0.2542, "MP2": 0.2539, "CCSD(T)": 0.254, "ZBL": 0.2526, "Kr–C": 0.2595, "Molière": 0.2566}, "formulas'_errors_in_%_of_r²SCAN's_distance": {"ZBL": -0.5, "Kr–C": 2.2, "Molière": 1.1}, "of_the_methods_but_Hartree–Fock": {"spread_in_%_of_r²SCAN's_distance": 0.2, "against_ZBL": "all stop the atoms farther apart"}}]}, "momentum_transfer_cross_section": {"about": "The classical scattering integral of 1 − cos θ over the impact area, at that energy in the centre-of-mass frame, by our own quadrature. A calculated curve counts only where it's positive, so the pair's attraction is left out. The nuclear stopping is the energy that the moving atom loses to one at rest, integrated over the impact area, and so is that area times half its loss in a head-on collision. It's for the elements' mean masses, and leaves out electronic stopping.", "values": [{"energy_eV": 100, "area_Å²": {"r²SCAN": 2.89, "LDA": 2.83, "PBE0": 2.88, "ωB97M-V": 2.89, "MP2": 2.89, "CCSD(T)": 2.9, "ZBL": 2.87, "Kr–C": 3.14, "Molière": 3.72}, "formulas'_errors_in_%_of_r²SCAN's_area": {"ZBL": -0.8, "Kr–C": 8.8, "Molière": 28.6}, "nuclear_stopping": {"Na on Ti": {"energy_in_the_laboratory_eV": 148, "eV_Å²": {"r²SCAN": 187.0, "ZBL": 186.0}}, "Ti on Na": {"energy_in_the_laboratory_eV": 308, "eV_Å²": {"r²SCAN": 390.0, "ZBL": 387.0}}}}, {"energy_eV": 300, "area_Å²": {"r²SCAN": 1.49, "LDA": 1.48, "PBE0": 1.49, "ωB97M-V": 1.49, "MP2": 1.49, "CCSD(T)": 1.49, "ZBL": 1.52, "Kr–C": 1.67, "Molière": 1.97}, "formulas'_errors_in_%_of_r²SCAN's_area": {"ZBL": 2.0, "Kr–C": 11.8, "Molière": 31.7}, "nuclear_stopping": {"Na on Ti": {"energy_in_the_laboratory_eV": 444, "eV_Å²": {"r²SCAN": 291.0, "ZBL": 297.0}}, "Ti on Na": {"energy_in_the_laboratory_eV": 925, "eV_Å²": {"r²SCAN": 606.0, "ZBL": 618.0}}}}, {"energy_eV": 1000, "area_Å²": {"r²SCAN": 0.69, "LDA": 0.685, "PBE0": 0.689, "ωB97M-V": 0.69, "MP2": 0.689, "CCSD(T)": 0.69, "ZBL": 0.683, "Kr–C": 0.745, "Molière": 0.825}, "formulas'_errors_in_%_of_r²SCAN's_area": {"ZBL": -0.9, "Kr–C": 8.1, "Molière": 19.5}, "nuclear_stopping": {"Na on Ti": {"energy_in_the_laboratory_eV": 1480, "eV_Å²": {"r²SCAN": 448.0, "ZBL": 443.0}}, "Ti on Na": {"energy_in_the_laboratory_eV": 3082, "eV_Å²": {"r²SCAN": 932.0, "ZBL": 923.0}}}}, {"energy_eV": 3000, "area_Å²": {"r²SCAN": 0.299, "LDA": 0.298, "PBE0": 0.299, "ωB97M-V": 0.299, "MP2": 0.299, "CCSD(T)": 0.299, "ZBL": 0.291, "Kr–C": 0.312, "Molière": 0.317}, "formulas'_errors_in_%_of_r²SCAN's_area": {"ZBL": -2.8, "Kr–C": 4.2, "Molière": 6.0}, "nuclear_stopping": {"Na on Ti": {"energy_in_the_laboratory_eV": 4441, "eV_Å²": {"r²SCAN": 582.0, "ZBL": 566.0}}, "Ti on Na": {"energy_in_the_laboratory_eV": 9246, "eV_Å²": {"r²SCAN": 1210.0, "ZBL": 1180.0}}}}]}, "electronic_states": {"about": "In r²SCAN. The screening is the energy as a share of the bare nuclei's repulsion. The spin is the excess of electrons with one spin over those with the other, or 2S. Where S² is well over S(S + 1), the determinant mixes several spin states, and its spin needn't be the true ground state's. Other methods' spins are given where their lowest configuration's differs. A dipole is positive if the second atom's end is. The next configuration's energy is over the lowest's, and is given only where one that was run lies within 1 eV. It has to differ in its numbers of σ, π, δ or φ electrons, or of doubly filled orbitals.", "values": [{"distance_Å": 0.125, "screening": 0.427, "electrons": "15 σ, 14 π, 4 δ", "spin": 3, "S²": 3.75, "highest_filled_level_eV": -4.9, "dipole_D": -0.77, "next_configuration_eV": 0.64, "starts_tried": 11}, {"distance_Å": 0.15, "screening": 0.373, "electrons": "15 σ, 14 π, 4 δ", "spin": 3, "S²": 3.75, "highest_filled_level_eV": -4.79, "dipole_D": -0.44, "spin_in_other_methods": {"LDA": 1}, "next_configuration_eV": 0.06, "starts_tried": 13}, {"distance_Å": 0.2, "screening": 0.285, "electrons": "17 σ, 12 π, 4 δ", "spin": 1, "S²": 0.75, "highest_filled_level_eV": -2.87, "dipole_D": -3.35, "next_configuration_eV": 0.48, "starts_tried": 7}, {"distance_Å": 0.25, "screening": 0.223, "electrons": "17 σ, 12 π, 4 δ", "spin": 1, "S²": 0.75, "highest_filled_level_eV": -2.56, "dipole_D": -3.75, "next_configuration_eV": 0.11, "starts_tried": 7}, {"distance_Å": 0.3, "screening": 0.18, "electrons": "16 σ, 13 π, 4 δ", "spin": 1, "S²": 0.76, "highest_filled_level_eV": -2.37, "dipole_D": 3.74, "next_configuration_eV": 0.3, "starts_tried": 6}, {"distance_Å": 0.35, "screening": 0.15, "electrons": "16 σ, 13 π, 4 δ", "spin": 1, "S²": 0.76, "highest_filled_level_eV": -2.51, "dipole_D": 4.05, "next_configuration_eV": 0.63, "starts_tried": 6}, {"distance_Å": 0.4, "screening": 0.123, "electrons": "17 σ, 12 π, 4 δ", "spin": 1, "S²": 0.76, "highest_filled_level_eV": -4.21, "dipole_D": 2.2, "starts_tried": 7}, {"distance_Å": 0.45, "screening": 0.0988, "electrons": "17 σ, 12 π, 4 δ", "spin": 1, "S²": 0.75, "highest_filled_level_eV": -4.62, "dipole_D": 0.31, "starts_tried": 11}, {"distance_Å": 0.5, "screening": 0.0797, "electrons": "17 σ, 12 π, 4 δ", "spin": 1, "S²": 0.75, "highest_filled_level_eV": -3.74, "dipole_D": 0.45, "next_configuration_eV": 0.98, "starts_tried": 14}, {"distance_Å": 0.6, "screening": 0.0537, "electrons": "17 σ, 12 π, 4 δ", "spin": 1, "S²": 0.75, "highest_filled_level_eV": -2.83, "dipole_D": 1.11, "spin_in_other_methods": {"Hartree–Fock": 3}, "next_configuration_eV": 0.1, "starts_tried": 18}, {"distance_Å": 0.7, "screening": 0.0383, "electrons": "18 σ, 12 π, 3 δ", "spin": 1, "S²": 0.76, "highest_filled_level_eV": -4.3, "dipole_D": 2.41, "spin_in_other_methods": {"Hartree–Fock": 3}, "next_configuration_eV": 0.42, "starts_tried": 15}, {"distance_Å": 0.8, "screening": 0.0289, "electrons": "18 σ, 12 π, 3 δ", "spin": 1, "S²": 0.78, "highest_filled_level_eV": -4.23, "dipole_D": 1.66, "spin_in_other_methods": {"Hartree–Fock": 5}, "next_configuration_eV": 0.6, "starts_tried": 20}, {"distance_Å": 0.9, "screening": 0.0223, "electrons": "18 σ, 12 π, 3 δ", "spin": 1, "S²": 0.78, "highest_filled_level_eV": -3.3, "dipole_D": 0.88, "spin_in_other_methods": {"Hartree–Fock": 5}, "next_configuration_eV": 0.38, "starts_tried": 20}, {"distance_Å": 1.0, "screening": 0.0169, "electrons": "18 σ, 13 π, 2 δ", "spin": 3, "S²": 3.87, "highest_filled_level_eV": -3.18, "dipole_D": -0.35, "spin_in_other_methods": {"MP2": 1, "CCSD(T)": 1}, "next_configuration_eV": 0.35, "starts_tried": 16}, {"distance_Å": 1.1, "screening": 0.0125, "electrons": "18 σ, 13 π, 2 δ", "spin": 3, "S²": 3.89, "highest_filled_level_eV": -2.95, "dipole_D": -0.51, "next_configuration_eV": 0.61, "starts_tried": 18}, {"distance_Å": 1.2, "screening": 0.00904, "electrons": "18 σ, 13 π, 2 δ", "spin": 3, "S²": 3.89, "highest_filled_level_eV": -3.02, "dipole_D": -0.29, "next_configuration_eV": 0.05, "starts_tried": 20}, {"distance_Å": 1.3, "screening": 0.00641, "electrons": "18 σ, 14 π, 1 δ", "spin": 3, "S²": 3.83, "highest_filled_level_eV": -2.96, "dipole_D": -0.58, "next_configuration_eV": 0.38, "starts_tried": 17}, {"distance_Å": 1.4, "screening": 0.00455, "electrons": "18 σ, 14 π, 1 δ", "spin": 3, "S²": 3.83, "highest_filled_level_eV": -3.26, "dipole_D": -0.41, "next_configuration_eV": 0.66, "starts_tried": 21}, {"distance_Å": 1.5, "screening": 0.00325, "electrons": "18 σ, 14 π, 1 δ", "spin": 3, "S²": 3.82, "highest_filled_level_eV": -3.31, "dipole_D": -0.45, "next_configuration_eV": 0.8, "starts_tried": 20}, {"distance_Å": 1.6, "screening": 0.00235, "electrons": "18 σ, 14 π, 1 δ", "spin": 3, "S²": 3.82, "highest_filled_level_eV": -3.35, "dipole_D": -0.57, "next_configuration_eV": 0.82, "starts_tried": 18}, {"distance_Å": 1.8, "screening": 0.00126, "electrons": "18 σ, 14 π, 1 δ", "spin": 3, "S²": 3.83, "highest_filled_level_eV": -3.34, "dipole_D": -0.88, "next_configuration_eV": 0.62, "starts_tried": 17}, {"distance_Å": 2.0, "screening": 0.000633, "electrons": "18 σ, 14 π, 1 δ", "spin": 3, "S²": 3.83, "highest_filled_level_eV": -3.22, "dipole_D": -1.13, "next_configuration_eV": 0.4, "starts_tried": 18}, {"distance_Å": 2.2, "screening": 0.000209, "electrons": "18 σ, 14 π, 1 δ", "spin": 3, "S²": 3.84, "highest_filled_level_eV": -3.02, "dipole_D": -1.26, "next_configuration_eV": 0.23, "starts_tried": 23}, {"distance_Å": 2.4, "screening": -9.14e-05, "electrons": "18 σ, 14 π, 1 δ", "spin": 3, "S²": 3.88, "highest_filled_level_eV": -2.84, "dipole_D": -1.24, "next_configuration_eV": 0.13, "starts_tried": 22}, {"distance_Å": 2.6, "screening": -0.000302, "electrons": "18 σ, 14 π, 1 δ", "spin": 3, "S²": 3.94, "highest_filled_level_eV": -2.7, "dipole_D": -1.23, "next_configuration_eV": 0.06, "starts_tried": 27}]}, "convergence_with_the_basis": [{"distance_Å": 0.25, "r²SCAN_eV": {"double_zeta": 3132.3, "triple_zeta": 3102.5, "quadruple_zeta": 3101.4}, "triple_over_quadruple_in_%": 0.0}, {"distance_Å": 0.6, "r²SCAN_eV": {"double_zeta": 316.9, "triple_zeta": 311.8, "quadruple_zeta": 311.5}, "triple_over_quadruple_in_%": 0.1}, {"distance_Å": 1.2, "r²SCAN_eV": {"double_zeta": 26.37, "triple_zeta": 26.25, "quadruple_zeta": 26.23}, "triple_over_quadruple_in_%": 0.1}, {"distance_Å": 1.8, "r²SCAN_eV": {"double_zeta": 2.408, "triple_zeta": 2.444, "quadruple_zeta": 2.445}, "triple_over_quadruple_in_%": -0.1}], "against_VASP": {"about": "How close VASP's PAW files can come. These are other runs than those above: r²SCAN without spin and with Fermi smearing of 0.3 eV, for the pair and its atoms, so that both codes treat spin and occupations alike. The values are free energies. VASP had its PBE-made files, a cubic box of 11 Å and the stated cutoff. Its error is against PySCF with all electrons, and includes those of its frozen cores, its overlapping spheres, its cutoff and its box, and that of PySCF's basis. The box's reached 3.5% in tests with Cs, at 3 eV. VASP's error is given as a percentage only where the all-electron repulsion is over 3 eV. A null is a run that didn't converge or finish, as VASP's may not where its spheres overlap far.", "values": [{"distance_Å": 0.7, "all_electrons_eV": 189.7, "VASP_eV": {"Na and Ti at 400 eV": -1.22, "Na_pv and Ti_pv at 400 eV": 191.1, "Na_sv_GW and Ti_sv_GW at 900 eV": 306.5}, "error_in_%": {"Na and Ti at 400 eV": -100.6, "Na_pv and Ti_pv at 400 eV": 0.7, "Na_sv_GW and Ti_sv_GW at 900 eV": 61.6}}, {"distance_Å": 0.8, "all_electrons_eV": 124.9, "VASP_eV": {"Na and Ti at 400 eV": -3.089, "Na_pv and Ti_pv at 400 eV": 113.9, "Na_sv_GW and Ti_sv_GW at 900 eV": 186.9}, "error_in_%": {"Na and Ti at 400 eV": -102.5, "Na_pv and Ti_pv at 400 eV": -8.8, "Na_sv_GW and Ti_sv_GW at 900 eV": 49.7}}, {"distance_Å": 0.9, "all_electrons_eV": 85.48, "VASP_eV": {"Na and Ti at 400 eV": -3.247, "Na_pv and Ti_pv at 400 eV": 68.5, "Na_sv_GW and Ti_sv_GW at 900 eV": 112.4}, "error_in_%": {"Na and Ti at 400 eV": -103.8, "Na_pv and Ti_pv at 400 eV": -19.9, "Na_sv_GW and Ti_sv_GW at 900 eV": 31.4}}, {"distance_Å": 1.0, "all_electrons_eV": 58.38, "VASP_eV": {"Na and Ti at 400 eV": -2.261, "Na_pv and Ti_pv at 400 eV": 42.17, "Na_sv_GW and Ti_sv_GW at 900 eV": 67.97}, "error_in_%": {"Na and Ti at 400 eV": -103.9, "Na_pv and Ti_pv at 400 eV": -27.8, "Na_sv_GW and Ti_sv_GW at 900 eV": 16.4}}, {"distance_Å": 1.1, "all_electrons_eV": 39.26, "VASP_eV": {"Na and Ti at 400 eV": -0.522, "Na_pv and Ti_pv at 400 eV": 27.35, "Na_sv_GW and Ti_sv_GW at 900 eV": 42.35}, "error_in_%": {"Na and Ti at 400 eV": -101.3, "Na_pv and Ti_pv at 400 eV": -30.3, "Na_sv_GW and Ti_sv_GW at 900 eV": 7.9}}, {"distance_Å": 1.2, "all_electrons_eV": 26.13, "VASP_eV": {"Na and Ti at 400 eV": 1.423, "Na_pv and Ti_pv at 400 eV": 18.77, "Na_sv_GW and Ti_sv_GW at 900 eV": 27.21}, "error_in_%": {"Na and Ti at 400 eV": -94.6, "Na_pv and Ti_pv at 400 eV": -28.1, "Na_sv_GW and Ti_sv_GW at 900 eV": 4.1}}, {"distance_Å": 1.3, "all_electrons_eV": 17.35, "VASP_eV": {"Na and Ti at 400 eV": 2.919, "Na_pv and Ti_pv at 400 eV": 13.47, "Na_sv_GW and Ti_sv_GW at 900 eV": 17.84}, "error_in_%": {"Na and Ti at 400 eV": -83.2, "Na_pv and Ti_pv at 400 eV": -22.4, "Na_sv_GW and Ti_sv_GW at 900 eV": 2.8}}, {"distance_Å": 1.4, "all_electrons_eV": 11.58, "VASP_eV": {"Na and Ti at 400 eV": 3.534, "Na_pv and Ti_pv at 400 eV": 9.901, "Na_sv_GW and Ti_sv_GW at 900 eV": 11.93}, "error_in_%": {"Na and Ti at 400 eV": -69.5, "Na_pv and Ti_pv at 400 eV": -14.5, "Na_sv_GW and Ti_sv_GW at 900 eV": 3.0}}, {"distance_Å": 1.5, "all_electrons_eV": 7.823, "VASP_eV": {"Na and Ti at 400 eV": 3.376, "Na_pv and Ti_pv at 400 eV": 7.293, "Na_sv_GW and Ti_sv_GW at 900 eV": 8.143}, "error_in_%": {"Na and Ti at 400 eV": -56.8, "Na_pv and Ti_pv at 400 eV": -6.8, "Na_sv_GW and Ti_sv_GW at 900 eV": 4.1}}, {"distance_Å": 1.6, "all_electrons_eV": 5.365, "VASP_eV": {"Na and Ti at 400 eV": 2.901, "Na_pv and Ti_pv at 400 eV": 5.29, "Na_sv_GW and Ti_sv_GW at 900 eV": 5.645}, "error_in_%": {"Na and Ti at 400 eV": -45.9, "Na_pv and Ti_pv at 400 eV": -1.4, "Na_sv_GW and Ti_sv_GW at 900 eV": 5.2}}, {"distance_Å": 1.8, "all_electrons_eV": 2.611, "VASP_eV": {"Na and Ti at 400 eV": 1.831, "Na_pv and Ti_pv at 400 eV": 2.654, "Na_sv_GW and Ti_sv_GW at 900 eV": 2.758}}, {"distance_Å": 2.0, "all_electrons_eV": 1.216, "VASP_eV": {"Na and Ti at 400 eV": 0.948, "Na_pv and Ti_pv at 400 eV": 1.234, "Na_sv_GW and Ti_sv_GW at 900 eV": 1.285}}]}, "notes_on_the_results": {"doubts": ["At 1.8, 2, 2.2, 2.4, 2.6 Å a coupled-cluster amplitude is over 0.25, so one determinant describes the pair poorly, and MP2 and CCSD(T) are less sure there."]}, "run_times": ["a free atom's levels in PySCF, in r²SCAN and then Hartree–Fock, to choose its frozen core, 2 runs (1 atoms): 3 to 5 s each on 16 vCPUs (AMD EPYC).", "all-electron runs of a free atom in PySCF: a search of its configurations in r²SCAN, and then LDA, PBE0, ωB97M-V, Hartree–Fock, MP2 and CCSD(T), 2 runs (1 atoms): 11 to 155 s each on 16 vCPUs (AMD EPYC).", "all-electron runs of the pair at each distance in PySCF: a search of its configurations in r²SCAN, and then LDA, PBE0, ωB97M-V, Hartree–Fock, MP2 and CCSD(T) (2 atoms): 4,741 s on 16 vCPUs (AMD EPYC).", "a search of the pair's configurations, in all-electron Hartree–Fock in PySCF (2 atoms): 959 s on 16 vCPUs (AMD EPYC).", "all-electron runs of a free atom in PySCF, from each high-spin filling of its s and d orbitals: r²SCAN, LDA, PBE0, ωB97M-V, Hartree–Fock, MP2 and CCSD(T) (1 atoms): 157 s on 16 vCPUs (AMD EPYC).", "all-electron r²SCAN single points without spin in PySCF, of the pair and its atoms (2 atoms): 57 s on 16 vCPUs (AMD EPYC)."]}